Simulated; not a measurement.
{"formula": "S4N2", "space_group": "P4_2nm", "property": "orbital make-up of the electronic states", "method": {"name": "r²SCAN+rVV10, with Löwdin's projections of the states", "program": "our DFT code", "known_error": "In our tests on 61 crystals, our DFT code and VASP agreed within 0.05 eV on a centre and 1 point on a share nine times in ten, but another choice of orbitals often changes a share by 10 to 60% of itself, and typically moves a centre by 0.1 eV, or by 0.3 for an early metal's d and 0.7 for a metal's p."}, "notes": ["Our DFT code projects the states on free atoms' orbitals, made orthogonal by Löwdin's method, and our own script averages over energy, so counts and shares are approximate.", "A shell's centre is the mean energy of the middle 80% of its filled states, over all its element's atoms, and its marks are the means around their 10% and 90% points. Its count includes its share of the bonds, so a formally empty shell has one too.", "What a shell has below the lowest energy that is counted, as in the 2s bands of N, O and F, is left out, so its count can be short.", "Energies are from the valence-band top, and states are counted down to −12 eV. A shell may have gaps between its marks, so its centre is a mean and needn't be a level. Weight in a distant band can pull a mark far out, and the centre too.", "The shares of the highest filled and the lowest empty state are means over any states that are degenerate with them. Those within 0.3 eV can differ, since a flatter band nearby can outweigh that state.", "The rest of the states lies in shells that aren't named, such as most elements' outer s, or in no orbital, as between the atoms."], "caution": "The crystal's structure or ground state is in some doubt; see the notes after the results.", "values": {"filled_shells": {"N 2p": {"electrons_per_atom": 3.4, "centre_eV": -4.18, "lower_mark_eV": -7.6, "upper_mark_eV": -1.1}, "S 3p": {"electrons_per_atom": 3.4, "centre_eV": -3.92, "lower_mark_eV": -7.9, "upper_mark_eV": -0.5}}, "shares_within_0.3_eV_of_the_valence_band_top_percent": {"S 3p": 64, "N 2p": 31, "the rest": 5}, "shares_within_0.3_eV_of_the_conduction_band_bottom_percent": {"S 3p": 50, "N 2p": 41, "the rest": 9}, "shares_of_the_highest_filled_state_percent": {"S 3p": 66, "N 2p": 29, "the rest": 4}, "shares_of_the_lowest_empty_state_percent": {"S 3p": 48, "N 2p": 42, "the rest": 10}}, "structure": {"cell": {"a": 11.151, "c": 3.744}, "sites": [["N", "8d", 0.0713, 0.2449, 0], ["S", "4c", 0.1118, 0.1118, 0.0624], ["S", "4c", 0.3241, 0.3241, -0.0018], ["S", "8d", 0.1434, 0.6503, 0.3278]], "relaxed_in": "r²SCAN+rVV10", "starting_structure": "a measured one from the Crystallography Open Database"}, "ground_state": {"method": "r²SCAN+rVV10", "program": "our DFT code", "energy_above_hull_meV_per_atom": 439, "magnetic_order": "none"}, "notes_on_the_results": {"notes": ["The remaining notes are on the crystal's structure and ground state.", "In our tests on crystals of molecules, so narrow a gap in r²SCAN+rVV10 was typically 25 to 40% narrower than HSE06's, which may itself be too narrow."]}, "run_times": {"this_property": ["Our DFT code, r²SCAN+rVV10 single point with density of states (24 atoms, 63 k-points, 375-point k-mesh for the density of states): 44 s on 16 vCPUs (Intel Xeon)."]}}